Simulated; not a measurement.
{"formula": "Y3PdGa3", "space_group": "C2/m", "property": "relaxed structure and formation energy", "method": {"name": "r²SCAN", "program": "dft", "known_error": "On alloys and other crystals with few anions or none in our tests, it missed measured formation enthalpies by 0.05 eV per atom and volumes by 1.5% on average. Its competing phases and elements may have used any of our builds. Put on one zero, their energies agreed within 0.13 meV per atom in nine of ten, but about one magnetic run in fifty ended in another state."}, "notes": ["A learned potential took the relaxation's first steps, and DFT finished it. No distortion of lower symmetry was looked for, except any that an order of spins or orbitals brings, so the crystal may be unstable against one.", "The hull is built from a list of measured and predicted phases of these elements, in the same method. Most of those were relaxed by a learned potential and then loosely by DFT, which in a few left the potential's cell as it was.", "In our tests the cohesive energies of 22 transition metals missed by 0.4 eV per atom on average, and a compound carries its elements' errors in proportion.", "The states at the Fermi level are averaged over about 0.1 eV.", "A label such as Y1 counts that element's sites, in the structure's order.", "The formation energy is relative to hcp Y (ferromagnetic in r²SCAN, unlike the real metal; the moments lower that metal by about 40 meV per Y atom), fcc Pd (ferromagnetic in r²SCAN, unlike the real metal; the moments lower that metal by about 10 meV per Pd atom) and α-Ga.", "Our list of phases has no other structure of this formula, so none was compared."], "values": {"formation_energy_eV_per_atom": -0.826, "energy_above_hull_meV_per_atom": 16, "cohesive_energy_eV_per_atom": 4.39, "band_gap_eV": 0.0, "states_at_fermi_level_per_eV_per_atom": 0.49, "unenhanced_sommerfeld_coefficient_mJ_per_K2_per_mol_of_atoms": 1.15, "density_g_per_cm3": 6.23, "volume_Å3_per_atom": 22.16, "magnetic_order": "none", "dimensions_of_bonding": 3, "is_polar": false, "nearest_neighbours_Å": {"Pd–Ga": 2.53, "Ga–Ga": 2.58, "Y–Ga": 3.04}, "neighbours": {"Y1": "7 Ga at 3.04 to 3.33 Å, 4 Pd (2 at 3.10, 1 at 3.13 and 1 at 3.27 Å) and 4 Y (1 at 3.55, 1 at 3.70 and 2 at 3.82 Å)", "Y2": "7 Ga (2 at 3.05, 3 at 3.07 and 2 at 3.14 Å) and 6 Y (2 at 3.59, 2 at 3.79 and 2 at 3.86 Å)", "Y3": "6 Ga (3 at 3.07, 1 at 3.10 and 2 at 3.11 Å), 2 Pd at 3.14 Å and 6 Y at 3.55 to 3.86 Å", "Pd": "4 Ga (2 at 2.53, 1 at 2.66 and 1 at 2.78 Å) and 6 Y at 3.10 to 3.27 Å", "Ga1": "3 Pd (2 at 2.53 and 1 at 2.78 Å), 1 Ga at 2.68 Å and 6 Y at 3.04 to 3.33 Å", "Ga2": "2 Ga at 2.58 and 2.60 Å (105° apart) and 7 Y (2 at 3.05, 3 at 3.07 and 2 at 3.14 Å)", "Ga3": "1 Ga at 2.60 Å, 1 Pd at 2.66 Å (Ga–Ga–Pd 107°) and 7 Y at 3.05 to 3.11 Å"}, "shortest_distances_of_other_pairs_Å": {"Pd–Pd": 3.75}, "lowest_mixture_of_other_formulas": [{"formula": "YGa", "space_group": "Cmcm", "share_of_atoms": 0.571, "formation_energy_eV_per_atom": -0.764, "structure_is_from": "the Materials Project"}, {"formula": "YPdGa", "space_group": "Pnma", "share_of_atoms": 0.429, "formation_energy_eV_per_atom": -0.944, "structure_is_from": "the Materials Project"}], "energy_above_that_mixture_meV_per_atom": 16}, "structure": {"cell": {"a": 10.683, "b": 4.329, "c": 14.279, "beta": 110.02}, "sites": [["Y", "4i", 0.0357, 0, 0.3822], ["Y", "4i", 0.1045, 0, 0.9246], ["Y", "4i", 0.2402, 0, 0.2314], ["Pd", "4i", 0.2528, 0, 0.6081], ["Ga", "4i", 0.3668, 0, 0.4595], ["Ga", "4i", 0.3912, 0, 0.9238], ["Ga", "4i", 0.4701, 0, 0.7702]], "relaxed_in": "r²SCAN", "before_relaxation": {"source": "a calculated one from the Alexandria database", "space_group": "C2/m", "cell": {"a": 10.75, "b": 4.342, "c": 14.318, "beta": 109.97}, "sites": [["Y", "4i", 0.0315, 0, 0.3806], ["Y", "4i", 0.106, 0, 0.9252], ["Y", "4i", 0.2393, 0, 0.2309], ["Pd", "4i", 0.2544, 0, 0.6084], ["Ga", "4i", 0.3664, 0, 0.46], ["Ga", "4i", 0.3907, 0, 0.9239], ["Ga", "4i", 0.4722, 0, 0.7702]]}}, "notes_on_the_results": {"notes": ["The relaxed crystal is itself among the listed phases, one from Alexandria.", "No lower state came from starting with parallel or opposed spins."]}, "run_times": {"relaxation_and_ground_state": ["The learned potential PET-MAD, first guess at the structure, which DFT may not use (14 atoms): 14 s on 4 vCPUs (AMD EPYC).", "r²SCAN single point, 2 runs (14 atoms): 18 s (120 k-points, light settings) and 37 s (36 k-points, spin-polarised) on 4 vCPUs (AMD EPYC).", "r²SCAN single point, 10 runs (14 atoms): from 15 s to 32 s (both of those: 120 k-points, spin-polarised, light settings) on 16 vCPUs (AMD EPYC), summing to 3.5 min.", "r²SCAN relaxation (14 atoms, 144 k-points, 6 steps): 22 s on 16 vCPUs (AMD EPYC).", "r²SCAN single point with band energies (14 atoms, 144 k-points, bands at 236 k-points): 26 s on 16 vCPUs (AMD EPYC).", "Together these used 74 vCPU-minutes."]}}